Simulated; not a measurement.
{"formula": "Hf2Co12Si7", "space_group": "P-6", "property": "plasma frequency and Fermi velocity", "method": {"name": "r²SCAN", "program": "The DFT code and BoltzTraP2 26.3.1", "known_error": "In our tests on 28 metals, its plasma frequencies missed the measured ones by 13% in the median and were mostly too high, most of all in the magnets Fe and FeSn, at 1.7 and 2.6 times the measured."}, "notes": ["BoltzTraP2 interpolated the bands from 280 irreducible k-points. The sums over the Fermi surface are at 300 K, without spin–orbit coupling. The plasma frequency is Drude's, unscreened. All electrons are taken to have one mean free path λ, which isn't calculated. Correlations that make electrons heavier are left out.", "These are the figures of the magnetic order that is given, and can change much with that order.", "The remaining notes are on the crystal's structure and ground state.", "r²SCAN puts the magnetic metals Cr, Fe and Co too low in energy beside many of their compounds, so one that has been made can seem unstable, most of all where that element is among its competing phases.", "r²SCAN can give a metal moments that are too large, or that the real one lacks, and can choose the wrong order."], "structure": {"cell": {"a": 8.932, "c": 3.586}, "sites": [["Hf", "1a", 0, 0, 0], ["Hf", "1d", "1/3", "2/3", 0.5], ["Co", "3j", 0.1024, 0.3905, 0], ["Co", "3j", 0.3857, 0.2069, 0], ["Co", "3k", 0.0486, 0.7668, 0.5], ["Co", "3k", 0.5508, 0.119, 0.5], ["Si", "1e", "2/3", "1/3", 0], ["Si", "3j", 0.0724, 0.6218, 0], ["Si", "3k", 0.2607, 0.0409, 0.5]], "relaxed_in": "r²SCAN", "starting_structure": "a calculated one from the Alexandria database"}, "values": {"plasma_frequency_eV": 1.8, "rms_fermi_velocity_1e5_m_per_s": 1.63, "resistivity_times_mean_free_path_1e-16_ohm_m2": 26.8, "lowest_plasma_frequency_eV": 1.3, "highest_plasma_frequency_eV": 2.51, "resistivity_times_mean_free_path_along_best_axis_1e-16_ohm_m2": 14.4, "resistivity_times_mean_free_path_along_worst_axis_1e-16_ohm_m2": 46.9, "spin_polarisation_of_current_percent": 27}, "ground_state": {"method": "r²SCAN", "program": "dft", "energy_above_hull_meV_per_atom": 18, "magnetic_order": "ferromagnetic"}, "notes_on_the_results": {"notes": ["The plasma frequency is 1.30 eV in the ab plane and 2.51 along c, with a root mean square of 1.80.", "The resistivity times λ is 46.9 × 10⁻¹⁶ Ω m² in the ab plane and 14.4 along c, with a harmonic mean of 26.8.", "The mean plasma frequency is 1.43 eV for the majority spin and 1.09 eV for the minority spin, which add in squares. In these sums the two spins have 0.38 and 0.17 states per eV and atom, with root-mean-square velocities of 1.57 and 1.77 × 10⁵ m/s. With one relaxation time, the current's spin polarisation is 27%, in favour of the majority spin."]}, "run_times": {"this_property": ["r²SCAN single point with band energies, 7 runs (21 atoms, 504 k-points, spin-polarised): from 60 s (bands at 42 k-points) to 3.0 min (bands at 160 k-points) on 16 vCPUs, summing to 13 min.", "BoltzTraP2, band interpolation and Boltzmann transport, 3 runs (21 atoms, 20 bands): from 6 s (120 irreducible k-points) to 7 s (280 irreducible k-points) on 4 vCPUs (AMD EPYC), summing to 20 s.", "Together these used 3.6 vCPU-hours."]}}